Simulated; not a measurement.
{"formula": "Pd4SiAs", "space_group": "Pnma", "property": "electric field gradients and quadrupole couplings", "method": {"name": "r²SCAN", "program": "dft", "known_error": "In our tests on 74 crystals, 83 quadrupole couplings of various elements lay typically 10% from the measured ones, and within 25% four times in five, though small ones can be far off."}, "notes": ["The gradients are for atoms at rest. Vzz is the tensor's principal value of largest size. A coupling is the size of eQVzz/h, for the isotope's tabulated quadrupole moment Q (Stone, IAEA, INDC(NDS)-0833, 2021). A site's number counts its element's sites in the structure's order."], "caution": "Some of these results are doubtful; see the notes after them.", "structure": {"cell": {"a": 6.52, "b": 3.522, "c": 15.562}, "sites": [["Pd", "4c", 0.0077, 0.25, 0.0692], ["Pd", "4c", 0.0711, 0.25, 0.7897], ["Pd", "4c", 0.106, 0.25, 0.3467], ["Pd", "4c", 0.1373, 0.25, 0.5434], ["Si", "4c", 0.2539, 0.25, 0.9414], ["As", "4c", 0.2392, 0.25, 0.1931]], "relaxed_in": "r²SCAN", "starting_structure": "a calculated one from the Alexandria database"}, "values": {"sites": {"Pd1": {"Vzz_1e21_V_per_m2": null}, "Pd2": {"Vzz_1e21_V_per_m2": null}, "Pd3": {"Vzz_1e21_V_per_m2": null}, "Pd4": {"Vzz_1e21_V_per_m2": null}, "Si": {"Vzz_1e21_V_per_m2": 0.8, "asymmetry": 0.64}, "As": {"Vzz_1e21_V_per_m2": -6.35, "asymmetry": 0.68, "Vzz_axis": "at 23° to its shortest bond (to Pd)", "isotope": "75As", "quadrupole_coupling_size_MHz": 47.8, "highest_NQR_line_MHz": 25.6}}}, "ground_state": {"method": "r²SCAN", "program": "dft", "energy_above_hull_meV_per_atom": 0, "magnetic_order": "none"}, "notes_on_the_results": {"notes": ["In 10²¹ V/m², Vzz comes out as −3.14 (asymmetry 0.28) at Pd1, +1.92 (asymmetry 0.49) at Pd2, −2.92 (asymmetry 0.39) at Pd3 and −3.6 (asymmetry 0.91) at Pd4. That isn't given as a value, since it's what is left of large parts that cancel, on which our codes have disagreed.", "By Löwdin's projections, As's p orbital along the axis of Vzz holds 1.21 electrons, and the two across it 1.16 each on average. These counts move charge from anions to cations, so they compare only between sites with like neighbours, and to about 0.03 electron. In our tests an imbalance of under 0.2 electron followed the gradient poorly.", "At Si, a coarser mesh of k-points may change the gradient by up to a quarter, or by 0.04 × 10²¹ V/m² where it is small.", "Where the asymmetry is near 1, Vzz's sign and axis say little."]}, "run_times": {"this_property": ["r²SCAN single point with electric field gradients, 2 runs (24 atoms): 43 s (288 k-points) and 74 s (504 k-points) on 16 vCPUs (Intel Xeon).", "r²SCAN single point (24 atoms, 288 k-points): 65 s on 16 vCPUs (Intel Xeon).", "Together these used 49 vCPU-minutes."]}}